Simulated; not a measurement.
{"formula": "Sr2SmSbO6", "space_group": "P2_1/c", "property": "shifts of the vibrations at Γ with pressure", "method": {"name": "harmonic modes at Γ, from force constants by perturbation theory in r²SCAN, in cells with 2% less and more volume, with the shape and atoms relaxed", "program": "Our DFT code, with our own scripts for the modes and their slopes", "known_error": "In our tests on 14 insulators without moments, half of 62 measured slopes, all under 10 cm⁻¹ per GPa, were met within 0.4, and nine in ten within 1.1."}, "notes": ["A Grüneisen parameter is −d ln ν/d ln V, and a slope is that times the frequency over the bulk modulus, both at zero pressure and 0 K.", "In our tests, two codes' Grüneisen parameters differed by up to 0.15 for lines above 170 cm⁻¹, and mostly by up to 0.4 for those from 90 to 150, and none under 90 was compared. For a line near 90 cm⁻¹ that pressure softens fast, they were −5.9 and −4.4.", "Polar modes are taken at their transverse frequencies.", "The cell's angles change too, so the axes' changes needn't add up to the volume's.", "Our tests of these vibrations against measurement had no crystal with a partly filled 4f shell in the core.", "The values leave out spin–orbit coupling.", "The remaining notes are on the crystal's structure and ground state.", "Sm is calculated as trivalent, with its 4f electrons held in the core, so their moment and levels are left out. Its PAW file is pslibrary's, regenerated with an added f projector that was set by agreement with VASP.", "Sm's empty 4f level may really lie below the conduction band, and narrow the gap.", "The gap in r²SCAN is usually too narrow, unless a real 4f level lies inside it.", "The ground state's values with spin–orbit coupling are our DFT code's without it, plus the changes that VASP finds in r²SCAN, since our DFT code can't add it with our PAW files that hold 4f electrons in the core."], "caution": "The crystal's structure or ground state is in some doubt; see the notes after the results.", "values": {"highest_mode_slope_cm-1_per_GPa": 6.4, "highest_mode_gruneisen_parameter": 1.24, "least_gruneisen_parameter_of_modes_from_50_cm-1": 0.2, "modes": [{"frequency_cm-1": 85, "symmetry": "Au", "allowed_in": "infrared", "gruneisen_parameter": 1.3, "slope_cm-1_per_GPa": 0.8, "kinetic_energy_and_motion": "Sr 38%, Sm 36%"}, {"frequency_cm-1": 90, "symmetry": "Bu", "allowed_in": "infrared", "gruneisen_parameter": 2.1, "slope_cm-1_per_GPa": 1.4, "kinetic_energy_and_motion": "Sm 52%, Sr 36%"}, {"frequency_cm-1": 100, "symmetry": "Au", "allowed_in": "infrared", "gruneisen_parameter": 1.8, "slope_cm-1_per_GPa": 1.3, "kinetic_energy_and_motion": "Sr 72%, Sm 16%"}, {"frequency_cm-1": 105, "symmetry": "Ag", "allowed_in": "Raman", "gruneisen_parameter": 2.1, "slope_cm-1_per_GPa": 1.6, "kinetic_energy_and_motion": "Sr 84%, O 16%"}, {"frequency_cm-1": 109, "symmetry": "Bu", "allowed_in": "infrared", "gruneisen_parameter": 1.2, "slope_cm-1_per_GPa": 0.9, "kinetic_energy_and_motion": "Sr 40%, Sb 33%, O 26%"}, {"frequency_cm-1": 112, "symmetry": "Ag", "allowed_in": "Raman", "gruneisen_parameter": 2.7, "slope_cm-1_per_GPa": 2.1, "kinetic_energy_and_motion": "Sr 58%, O 42%"}, {"frequency_cm-1": 114, "symmetry": "Bg", "allowed_in": "Raman", "gruneisen_parameter": 1.7, "slope_cm-1_per_GPa": 1.4, "kinetic_energy_and_motion": "Sr 91%"}, {"frequency_cm-1": 121, "symmetry": "Au", "allowed_in": "infrared", "gruneisen_parameter": 1.8, "slope_cm-1_per_GPa": 1.5, "kinetic_energy_and_motion": "Sr 55%, Sb 23%"}, {"frequency_cm-1": 123, "symmetry": "Ag", "allowed_in": "Raman", "gruneisen_parameter": 2.8, "slope_cm-1_per_GPa": 2.4, "kinetic_energy_and_motion": "Sr 91%"}, {"frequency_cm-1": 127, "symmetry": "Au", "allowed_in": "infrared", "gruneisen_parameter": 0.2, "slope_cm-1_per_GPa": 0.1, "kinetic_energy_and_motion": "Sm 71%, Sb 22%"}, {"frequency_cm-1": 131, "symmetry": "Bu", "allowed_in": "infrared", "gruneisen_parameter": 2.4, "slope_cm-1_per_GPa": 2.2, "kinetic_energy_and_motion": "Sr 58%, Sm 19%"}, {"frequency_cm-1": 140, "symmetry": "Bg", "allowed_in": "Raman", "gruneisen_parameter": 2.3, "slope_cm-1_per_GPa": 2.3, "kinetic_energy_and_motion": "Sr 92%"}, {"frequency_cm-1": 145, "symmetry": "Bg", "allowed_in": "Raman", "gruneisen_parameter": 2.4, "slope_cm-1_per_GPa": 2.5, "kinetic_energy_and_motion": "Sr 61%, O 39%"}, {"frequency_cm-1": 146, "symmetry": "Bu", "allowed_in": "infrared", "gruneisen_parameter": 2.3, "slope_cm-1_per_GPa": 2.4, "kinetic_energy_and_motion": "Sr 61%, Sm 17%"}, {"frequency_cm-1": 146, "symmetry": "Au", "allowed_in": "infrared", "gruneisen_parameter": 2.5, "slope_cm-1_per_GPa": 2.6, "kinetic_energy_and_motion": "Sr 62%, Sm 15%"}, {"frequency_cm-1": 153, "symmetry": "Bg", "allowed_in": "Raman", "gruneisen_parameter": 1.3, "slope_cm-1_per_GPa": 1.4, "kinetic_energy_and_motion": "O 59%, Sr 41%; turns SbO₆ groups"}, {"frequency_cm-1": 169, "symmetry": "Bg", "allowed_in": "Raman", "gruneisen_parameter": 1.8, "slope_cm-1_per_GPa": 2.1, "kinetic_energy_and_motion": "O 99%; turns SbO₆ groups"}, {"frequency_cm-1": 175, "symmetry": "Ag", "allowed_in": "Raman", "gruneisen_parameter": 2.26, "slope_cm-1_per_GPa": 2.8, "kinetic_energy_and_motion": "Sr 54%, O 46%"}, {"frequency_cm-1": 176, "symmetry": "Au", "allowed_in": "infrared", "gruneisen_parameter": 1.18, "slope_cm-1_per_GPa": 1.5, "kinetic_energy_and_motion": "Sb 34%, Sm 32%, O 31%; shifts SbO₆ groups"}, {"frequency_cm-1": 186, "symmetry": "Bu", "allowed_in": "infrared", "gruneisen_parameter": 1.27, "slope_cm-1_per_GPa": 1.7, "kinetic_energy_and_motion": "Sm 56%, O 28%"}, {"frequency_cm-1": 186, "symmetry": "Bu", "allowed_in": "infrared", "gruneisen_parameter": 1.43, "slope_cm-1_per_GPa": 1.9, "kinetic_energy_and_motion": "Sm 54%, O 26%, Sb 19%"}, {"frequency_cm-1": 196, "symmetry": "Au", "allowed_in": "infrared", "gruneisen_parameter": 1.77, "slope_cm-1_per_GPa": 2.5, "kinetic_energy_and_motion": "Sm 43%, O 28%, Sb 28%"}, {"frequency_cm-1": 202, "symmetry": "Bu", "allowed_in": "infrared", "gruneisen_parameter": 2.22, "slope_cm-1_per_GPa": 3.2, "kinetic_energy_and_motion": "Sm 30%, O 30%, Sr 25%"}, {"frequency_cm-1": 207, "symmetry": "Au", "allowed_in": "infrared", "gruneisen_parameter": 1.54, "slope_cm-1_per_GPa": 2.3, "kinetic_energy_and_motion": "O 43%, Sm 29%, Sr 22%"}, {"frequency_cm-1": 207, "symmetry": "Ag", "allowed_in": "Raman", "gruneisen_parameter": 1.04, "slope_cm-1_per_GPa": 1.5, "kinetic_energy_and_motion": "O 91%; turns SbO₆ groups"}, {"frequency_cm-1": 247, "symmetry": "Au", "allowed_in": "infrared", "gruneisen_parameter": 0.95, "slope_cm-1_per_GPa": 1.7, "kinetic_energy_and_motion": "O 80%; bends SbO₆ groups"}, {"frequency_cm-1": 256, "symmetry": "Au", "allowed_in": "infrared", "gruneisen_parameter": 1.1, "slope_cm-1_per_GPa": 2.0, "kinetic_energy_and_motion": "O 86%; bends SbO₆ groups"}, {"frequency_cm-1": 256, "symmetry": "Bg", "allowed_in": "Raman", "gruneisen_parameter": 2.17, "slope_cm-1_per_GPa": 4.0, "kinetic_energy_and_motion": "O 89%; turns SbO₆ groups"}, {"frequency_cm-1": 257, "symmetry": "Ag", "allowed_in": "Raman", "gruneisen_parameter": 2.26, "slope_cm-1_per_GPa": 4.1, "kinetic_energy_and_motion": "O 97%; turns SbO₆ groups"}, {"frequency_cm-1": 270, "symmetry": "Bu", "allowed_in": "infrared", "gruneisen_parameter": 0.86, "slope_cm-1_per_GPa": 1.6, "kinetic_energy_and_motion": "O 83%; bends SbO₆ groups"}, {"frequency_cm-1": 271, "symmetry": "Bu", "allowed_in": "infrared", "gruneisen_parameter": 0.66, "slope_cm-1_per_GPa": 1.3, "kinetic_energy_and_motion": "O 83%; bends SbO₆ groups"}, {"frequency_cm-1": 302, "symmetry": "Au", "allowed_in": "infrared", "gruneisen_parameter": 1.77, "slope_cm-1_per_GPa": 3.8, "kinetic_energy_and_motion": "O 92%; bends SbO₆ groups"}, {"frequency_cm-1": 324, "symmetry": "Bu", "allowed_in": "infrared", "gruneisen_parameter": 1.43, "slope_cm-1_per_GPa": 3.3, "kinetic_energy_and_motion": "O 77%, Sb 19%; bends SbO₆ groups"}, {"frequency_cm-1": 329, "symmetry": "Au", "allowed_in": "infrared", "gruneisen_parameter": 0.66, "slope_cm-1_per_GPa": 1.6, "kinetic_energy_and_motion": "O 49%, Sb 47%; bends SbO₆ groups"}, {"frequency_cm-1": 342, "symmetry": "Ag", "allowed_in": "Raman", "gruneisen_parameter": 0.82, "slope_cm-1_per_GPa": 2.0, "kinetic_energy_and_motion": "O 99%; bends SbO₆ groups"}, {"frequency_cm-1": 344, "symmetry": "Bu", "allowed_in": "infrared", "gruneisen_parameter": 1.1, "slope_cm-1_per_GPa": 2.7, "kinetic_energy_and_motion": "O 65%, Sb 32%; bends SbO₆ groups"}, {"frequency_cm-1": 353, "symmetry": "Bu", "allowed_in": "infrared", "gruneisen_parameter": 1.18, "slope_cm-1_per_GPa": 3.0, "kinetic_energy_and_motion": "O 66%, Sb 31%; bends SbO₆ groups"}, {"frequency_cm-1": 367, "symmetry": "Bg", "allowed_in": "Raman", "gruneisen_parameter": 1.08, "slope_cm-1_per_GPa": 2.8, "kinetic_energy_and_motion": "O 98%; bends SbO₆ groups"}, {"frequency_cm-1": 373, "symmetry": "Bu", "allowed_in": "infrared", "gruneisen_parameter": 0.66, "slope_cm-1_per_GPa": 1.8, "kinetic_energy_and_motion": "O 68%, Sb 25%; bends SbO₆ groups"}, {"frequency_cm-1": 383, "symmetry": "Au", "allowed_in": "infrared", "gruneisen_parameter": 0.83, "slope_cm-1_per_GPa": 2.2, "kinetic_energy_and_motion": "O 68%, Sb 26%; bends SbO₆ groups"}, {"frequency_cm-1": 394, "symmetry": "Bg", "allowed_in": "Raman", "gruneisen_parameter": 0.82, "slope_cm-1_per_GPa": 2.3, "kinetic_energy_and_motion": "O 99%; bends SbO₆ groups"}, {"frequency_cm-1": 402, "symmetry": "Ag", "allowed_in": "Raman", "gruneisen_parameter": 0.98, "slope_cm-1_per_GPa": 2.8, "kinetic_energy_and_motion": "O 100%; bends SbO₆ groups"}, {"frequency_cm-1": 405, "symmetry": "Ag", "allowed_in": "Raman", "gruneisen_parameter": 0.96, "slope_cm-1_per_GPa": 2.8, "kinetic_energy_and_motion": "O 100%; bends SbO₆ groups"}, {"frequency_cm-1": 434, "symmetry": "Bg", "allowed_in": "Raman", "gruneisen_parameter": 1.02, "slope_cm-1_per_GPa": 3.2, "kinetic_energy_and_motion": "O 100%; bends SbO₆ groups"}, {"frequency_cm-1": 451, "symmetry": "Au", "allowed_in": "infrared", "gruneisen_parameter": 0.82, "slope_cm-1_per_GPa": 2.6, "kinetic_energy_and_motion": "O 79%, Sb 16%; bends SbO₆ groups"}, {"frequency_cm-1": 556, "symmetry": "Ag", "allowed_in": "Raman", "gruneisen_parameter": 1.8, "slope_cm-1_per_GPa": 7.1, "kinetic_energy_and_motion": "O 100%; stretches Sb–O antisymmetrically"}, {"frequency_cm-1": 561, "symmetry": "Bg", "allowed_in": "Raman", "gruneisen_parameter": 1.73, "slope_cm-1_per_GPa": 6.9, "kinetic_energy_and_motion": "O 100%; stretches Sb–O antisymmetrically"}, {"frequency_cm-1": 563, "symmetry": "Ag", "allowed_in": "Raman", "gruneisen_parameter": 1.75, "slope_cm-1_per_GPa": 7.0, "kinetic_energy_and_motion": "O 100%; stretches Sb–O antisymmetrically"}, {"frequency_cm-1": 579, "symmetry": "Bu", "allowed_in": "infrared", "gruneisen_parameter": 1.67, "slope_cm-1_per_GPa": 6.9, "kinetic_energy_and_motion": "O 95%; stretches Sb–O antisymmetrically"}, {"frequency_cm-1": 581, "symmetry": "Au", "allowed_in": "infrared", "gruneisen_parameter": 1.72, "slope_cm-1_per_GPa": 7.1, "kinetic_energy_and_motion": "O 93%; stretches Sb–O antisymmetrically"}, {"frequency_cm-1": 585, "symmetry": "Au", "allowed_in": "infrared", "gruneisen_parameter": 1.7, "slope_cm-1_per_GPa": 7.0, "kinetic_energy_and_motion": "O 94%; stretches Sb–O antisymmetrically"}, {"frequency_cm-1": 591, "symmetry": "Bu", "allowed_in": "infrared", "gruneisen_parameter": 1.7, "slope_cm-1_per_GPa": 7.1, "kinetic_energy_and_motion": "O 94%; stretches Sb–O antisymmetrically"}, {"frequency_cm-1": 597, "symmetry": "Au", "allowed_in": "infrared", "gruneisen_parameter": 1.58, "slope_cm-1_per_GPa": 6.7, "kinetic_energy_and_motion": "O 94%; stretches Sb–O antisymmetrically"}, {"frequency_cm-1": 600, "symmetry": "Bu", "allowed_in": "infrared", "gruneisen_parameter": 1.56, "slope_cm-1_per_GPa": 6.7, "kinetic_energy_and_motion": "O 95%; stretches Sb–O antisymmetrically"}, {"frequency_cm-1": 681, "symmetry": "Bg", "allowed_in": "Raman", "gruneisen_parameter": 1.31, "slope_cm-1_per_GPa": 6.3, "kinetic_energy_and_motion": "O 99%; stretches Sb–O antisymmetrically"}, {"frequency_cm-1": 718, "symmetry": "Bg", "allowed_in": "Raman", "gruneisen_parameter": 1.24, "slope_cm-1_per_GPa": 6.3, "kinetic_energy_and_motion": "O 100%; stretches Sb–O symmetrically"}, {"frequency_cm-1": 729, "symmetry": "Ag", "allowed_in": "Raman", "gruneisen_parameter": 1.24, "slope_cm-1_per_GPa": 6.4, "kinetic_energy_and_motion": "O 100%; stretches Sb–O symmetrically"}], "bulk_modulus_GPa": 141, "percent_change_of_axes_for_1_percent_of_volume": {"a": 0.32, "b": 0.33, "c": 0.33}}, "structure": {"cell": {"a": 5.859, "b": 5.948, "c": 10.159, "beta": 124.89}, "sites": [["Sr", "4e", 0.2602, 0.0388, 0.7503], ["Sm", "2a", 0, 0, 0], ["Sb", "2d", 0.5, 0, 0.5], ["O", "4e", 0.1845, 0.0268, 0.2691], ["O", "4e", 0.2714, 0.6933, 0.0429], ["O", "4e", 0.3582, 0.2276, 0.0473]], "relaxed_in": "r²SCAN", "starting_structure": "a calculated one from the Materials Project"}, "ground_state": {"method": "r²SCAN", "program": "our DFT code", "energy_above_hull_meV_per_atom": 0, "magnetic_order_without_4f_moments": "none"}, "notes_on_the_results": {"notes": ["A separate calculation of its harmonic spectrum, by frozen waves, found no imaginary mode at its own wavevectors.", "The remaining notes are on the crystal's structure and ground state.", "Learned potentials relaxed some other structures of this formula and put them higher, and DFT didn't calculate them, so one may still be lower."]}, "run_times": {"this_property": ["Our DFT code, r²SCAN relaxation in a fixed cell, 7 runs (20 atoms, 140 k-points): from 12 s (1 step) to 26 s (4 steps) on 16 vCPUs (AMD EPYC), summing to 2.2 min.", "Our DFT code, r²SCAN DFPT Γ-point phonons with their ground state, 3 runs (20 atoms, 36 k-points): 6.3 to 10 min each on 16 vCPUs (Intel Xeon), summing to 24 min.", "Together these used 6.9 vCPU-hours."]}}